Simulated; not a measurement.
{"material": "amorphous Sr₀.₆Hf₀.₄O₁.₄ on Si", "family": "amorphous insulators on silicon, germanium and other cubic channels", "design": {"channel": "Si", "host": "Sr", "guest": "Hf", "share": 0.4, "nitrogen": 0}, "what": "one cell of amorphous Sr₀.₆Hf₀.₄O₁.₄", "formula": "Hf17Sr25O59", "method": "Quenched from the melt with the learned potential PET-MAD, which also gave the vibrations, and relaxed with its cell in r²SCAN (our DFT code). The gap with vibrations is from one snapshot, so its difference from the gap at rest is noisy. A gap is at Γ. It passes over one filled level for every 20 anions, and up to as many empty ones that are spread over fewer than ten atoms. The optical permittivity is from r²SCAN in VASP.", "check_against_measurements": {"summary": "This method failed its check, against internal photoemission from one group on 12 channels and photoemission from seven groups on silicon. Between channels, a change in the insulator's conduction edge over the channel's valence edge was 0.68 eV off (root mean square), where 0.5 was allowed and predicting no change gives 0.70. A change of insulator was 0.69 eV off for electrons, against 0.64, and 0.87 for holes, against 0.92. Without silica, both were about twice as far off as predicting no change. Against internal photoemission, the conduction edges of insulators other than silica lay 0.5 eV too low on silicon, on average, and 0.5 eV too high on germanium. Barriers for holes were 0.7 eV too high on average, and Al₂O₃'s and HfO₂'s on silicon 0.9 to 2.3 eV too high. Nine of the alloy channels weren't compared, SiGe among them. The channel's gap, which the barrier for electrons subtracts, is unchecked, as are the density, the permittivity and the bonds.", "properties": {}}, "caveats": ["By our own rule, a cell is partly crystallised if its cations' strongest Bragg peak is over half a perfect crystal's. Glassy ones have 0.15 to 0.4 of it, and some lie between.", "The hybrid's gaps of these glasses can miss those of real films by about 2 eV either way. Silica's is 9.9 eV against a measured 8.9 (Afanas'ev and Stesmans, 2000)."], "quench_ps": 13.8, "partly_crystallised": false, "density_g_cm3": 6.043, "optical_permittivity_zz": 3.356, "gap_ev": {"r2scan": 3.534, "hse06": 4.469, "dielectric_dependent_pbe0": 5.616, "dielectric_dependent_pbe0_with_vibrations": 5.361}, "cations": {"Hf": {"anions_around": 5.529, "median_bond_angstrom": 2.058}, "Sr": {"anions_around": 6.32, "median_bond_angstrom": 2.549}}, "largest_force_left_ev_angstrom": 0.022, "structure_from_learned_potential": {"lattice_angstrom": [[11.918, 0.0, 0.0], [0.0, 11.918, 0.0], [0.0, 0.0, 11.918]], "sites_fractional": [["O", 0.7871, 0.1256, 0.2837], ["Hf", 0.1906, 0.3889, 0.6628], ["Hf", 0.7679, 0.4631, 0.9271], ["O", 0.7905, 0.523, 0.7713], ["Hf", 0.0534, 0.7693, 0.3241], ["O", 0.1754, 0.0854, 0.594], ["O", 0.2355, 0.7946, 0.7002], ["Hf", 0.7779, 0.9373, 0.8059], ["O", 0.9701, 0.635, 0.6273], ["O", 0.4342, 0.3532, 0.0359], ["Sr", 0.3017, 0.1503, 0.7518], ["O", 0.8943, 0.35, 0.9744], ["O", 0.6629, 0.2757, 0.1269], ["O", 0.6397, 0.5253, 0.0191], ["Sr", 0.5558, 0.9019, 0.5075], ["Sr", 0.2422, 0.5982, 0.8473], ["O", 0.2377, 0.3055, 0.1843], ["O", 0.3722, 0.5683, 0.4492], ["Sr", 0.5851, 0.5074, 0.4047], ["O", 0.1167, 0.2458, 0.7333], ["O", 0.1517, 0.8389, 0.4648], ["Hf", 0.0725, 0.0832, 0.9676], ["O", 0.1264, 0.2618, 0.9703], ["Sr", 0.0277, 0.3016, 0.1477], ["O", 0.4587, 0.0175, 0.8611], ["O", 0.6946, 0.4591, 0.2447], ["O", 0.7862, 0.7442, 0.1997], ["O", 0.4803, 0.3408, 0.2842], ["O", 0.3947, 0.7998, 0.1575], ["O", 0.2885, 0.3813, 0.8402], ["Sr", 0.6956, 0.684, 0.6534], ["Sr", 0.4931, 0.4199, 0.8252], ["Sr", 0.8784, 0.9681, 0.1958], ["O", 0.4824, 0.558, 0.2096], ["O", 0.3012, 0.2961, 0.5915], ["O", 0.6071, 0.092, 0.5686], ["O", 0.4411, 0.6097, 0.783], ["Sr", 0.942, 0.8359, 0.5887], ["O", 0.278, 0.7954, 0.9247], ["Hf", 0.9963, 0.3171, 0.8368], ["Sr", 0.797, 0.1664, 0.9877], ["O", 0.9915, 0.1132, 0.1097], ["O", 0.0645, 0.7097, 0.8644], ["O", 0.9146, 0.8653, 0.3726], ["Sr", 0.364, 0.9514, 0.0286], ["Hf", 0.222, 0.9251, 0.5937], ["O", 0.8849, 0.5834, 0.9698], ["Sr", 0.5399, 0.1852, 0.9705], ["Sr", 0.4794, 0.2478, 0.5079], ["Hf", 0.3774, 0.221, 0.2311], ["O", 0.6933, 0.0973, 0.8185], ["Sr", 0.1597, 0.216, 0.4496], ["Sr", 0.5825, 0.7203, 0.1409], ["O", 0.9734, 0.1489, 0.517], ["Hf", 0.7499, 0.289, 0.2861], ["O", 0.6302, 0.8923, 0.7361], ["O", 0.8996, 0.3649, 0.2856], ["Sr", 0.9043, 0.7792, 0.0097], ["Sr", 0.8642, 0.5551, 0.1913], ["O", 0.215, 0.0247, 0.8975], ["O", 0.0803, 0.9435, 0.7037], ["O", 0.4972, 0.7239, 0.5831], ["O", 0.0437, 0.8086, 0.1674], ["Sr", 0.7052, 0.2949, 0.6782], ["Hf", 0.7649, 0.7532, 0.3749], ["O", 0.7884, 0.9488, 0.9734], ["O", 0.4222, 0.1162, 0.1169], ["Hf", 0.5653, 0.427, 0.1398], ["O", 0.3854, 0.9664, 0.623], ["Sr", 0.1545, 0.6217, 0.5145], ["Hf", 0.4252, 0.5773, 0.6132], ["Sr", 0.4324, 0.8148, 0.7726], ["Hf", 0.2652, 0.3615, 0.0047], ["Hf", 0.1456, 0.8594, 0.8436], ["Hf", 0.0098, 0.1135, 0.67], ["O", 0.9675, 0.6327, 0.3572], ["O", 0.1045, 0.4156, 0.5231], ["O", 0.3421, 0.1547, 0.373], ["Sr", 0.3039, 0.4924, 0.2735], ["Hf", 0.9441, 0.6147, 0.7891], ["O", 0.8676, 0.0096, 0.6801], ["O", 0.7463, 0.8447, 0.5174], ["Sr", 0.9056, 0.4688, 0.4833], ["O", 0.0535, 0.4712, 0.7909], ["O", 0.8451, 0.7748, 0.7855], ["O", 0.7012, 0.3107, 0.4448], ["O", 0.964, 0.1369, 0.8585], ["Hf", 0.5578, 0.0609, 0.7307], ["O", 0.6734, 0.3328, 0.8781], ["O", 0.7508, 0.6107, 0.4592], ["O", 0.0303, 0.9226, 0.9517], ["O", 0.5407, 0.4578, 0.6121], ["Sr", 0.3877, 0.7496, 0.3485], ["O", 0.2615, 0.5413, 0.6578], ["O", 0.224, 0.5107, 0.0493], ["Sr", 0.7954, 0.0677, 0.4801], ["Sr", 0.2184, 0.7135, 0.1024], ["O", 0.6001, 0.7777, 0.342], ["O", 0.1993, 0.6734, 0.3025], ["O", 0.8999, 0.2807, 0.7092], ["O", 0.4997, 0.2196, 0.7402]]}, "structure_after_r2scan": {"lattice_angstrom": [[12.019, 0.05, -0.129], [0.05, 11.926, -0.06], [-0.129, -0.06, 11.828]], "sites_fractional": [["O", 0.7866, 0.1243, 0.284], ["Hf", 0.1896, 0.3888, 0.6646], ["Hf", 0.7694, 0.4654, 0.923], ["O", 0.7918, 0.5255, 0.7675], ["Hf", 0.0504, 0.7678, 0.3252], ["O", 0.1737, 0.0835, 0.595], ["O", 0.237, 0.795, 0.7017], ["Hf", 0.7759, 0.9394, 0.8019], ["O", 0.9715, 0.6343, 0.6274], ["O", 0.4357, 0.3525, 0.0333], ["Sr", 0.2988, 0.1505, 0.7551], ["O", 0.8964, 0.354, 0.9738], ["O", 0.6649, 0.2746, 0.1264], ["O", 0.645, 0.5241, 0.0212], ["Sr", 0.555, 0.9006, 0.5078], ["Sr", 0.2441, 0.6011, 0.8459], ["O", 0.2424, 0.309, 0.1803], ["O", 0.3702, 0.5644, 0.4473], ["Sr", 0.5863, 0.505, 0.4065], ["O", 0.115, 0.2469, 0.7317], ["O", 0.1478, 0.8377, 0.466], ["Hf", 0.0754, 0.0843, 0.972], ["O", 0.1281, 0.2646, 0.9699], ["Sr", 0.0317, 0.3077, 0.1487], ["O", 0.4617, 0.0146, 0.8654], ["O", 0.6953, 0.4564, 0.2486], ["O", 0.782, 0.7433, 0.1986], ["O", 0.4832, 0.3402, 0.2848], ["O", 0.3901, 0.799, 0.1617], ["O", 0.2871, 0.382, 0.8374], ["Sr", 0.695, 0.6858, 0.6527], ["Sr", 0.4927, 0.4153, 0.8233], ["Sr", 0.8831, 0.973, 0.1952], ["O", 0.4861, 0.5563, 0.2091], ["O", 0.2966, 0.2931, 0.5931], ["O", 0.6039, 0.0929, 0.5684], ["O", 0.4424, 0.6083, 0.7834], ["Sr", 0.9419, 0.8339, 0.5898], ["O", 0.2798, 0.7959, 0.9256], ["Hf", 0.9989, 0.3182, 0.8374], ["Sr", 0.7988, 0.1722, 0.9797], ["O", 0.9992, 0.1177, 0.1151], ["O", 0.0651, 0.7123, 0.8651], ["O", 0.9124, 0.8643, 0.373], ["Sr", 0.3655, 0.9514, 0.0319], ["Hf", 0.221, 0.9238, 0.5948], ["O", 0.8857, 0.5855, 0.9683], ["Sr", 0.5418, 0.181, 0.973], ["Sr", 0.4732, 0.2501, 0.5125], ["Hf", 0.3794, 0.2225, 0.2315], ["O", 0.6901, 0.0972, 0.8138], ["Sr", 0.1561, 0.2153, 0.4504], ["Sr", 0.5779, 0.72, 0.1416], ["O", 0.971, 0.145, 0.5157], ["Hf", 0.7538, 0.2884, 0.2877], ["O", 0.6274, 0.891, 0.7327], ["O", 0.9013, 0.3628, 0.2856], ["Sr", 0.9039, 0.7821, 0.0077], ["Sr", 0.8581, 0.5544, 0.1909], ["O", 0.2157, 0.0256, 0.8997], ["O", 0.0809, 0.9426, 0.7033], ["O", 0.4952, 0.7206, 0.5801], ["O", 0.0393, 0.81, 0.1689], ["Sr", 0.706, 0.285, 0.6751], ["Hf", 0.7624, 0.7553, 0.3738], ["O", 0.7928, 0.9542, 0.9694], ["O", 0.4282, 0.1154, 0.1204], ["Hf", 0.569, 0.4256, 0.1387], ["O", 0.3854, 0.9678, 0.6267], ["Sr", 0.1514, 0.6154, 0.5094], ["Hf", 0.4235, 0.5752, 0.6125], ["Sr", 0.4323, 0.8136, 0.7736], ["Hf", 0.267, 0.3638, 0.003], ["Hf", 0.1468, 0.8613, 0.8454], ["Hf", 0.0094, 0.113, 0.6697], ["O", 0.9683, 0.6306, 0.3566], ["O", 0.101, 0.4133, 0.5232], ["O", 0.339, 0.1594, 0.3724], ["Sr", 0.3074, 0.4952, 0.2661], ["Hf", 0.9453, 0.6147, 0.7896], ["O", 0.8684, 0.0101, 0.6811], ["O", 0.7458, 0.8478, 0.5176], ["Sr", 0.9024, 0.4673, 0.4871], ["O", 0.0537, 0.472, 0.7918], ["O", 0.8444, 0.7764, 0.7841], ["O", 0.7102, 0.3124, 0.4481], ["O", 0.9681, 0.1376, 0.8604], ["Hf", 0.5512, 0.058, 0.7288], ["O", 0.6766, 0.3332, 0.8758], ["O", 0.7501, 0.6136, 0.4585], ["O", 0.0359, 0.9237, 0.9577], ["O", 0.5358, 0.4528, 0.6108], ["Sr", 0.3868, 0.7465, 0.3522], ["O", 0.2621, 0.5399, 0.6554], ["O", 0.2288, 0.514, 0.047], ["Sr", 0.792, 0.0651, 0.4796], ["Sr", 0.213, 0.7184, 0.1019], ["O", 0.5988, 0.7795, 0.3416], ["O", 0.1964, 0.6729, 0.301], ["O", 0.8992, 0.2781, 0.711], ["O", 0.494, 0.2165, 0.742]]}, "run_times": ["r²SCAN and HSE06 on the channel's crystal in our DFT code (8 atoms): 26 s on 16 vCPUs (Intel Xeon).", "melt, quench and vibrations of the glass with PET-MAD, 6 runs (101 atoms): 1,459 to 1,551 s each on 4 vCPUs (AMD EPYC).", "r²SCAN relaxation of the glass in our DFT code, 6 runs (101 atoms): 190 to 636 s each on 16 vCPUs (AMD EPYC, Intel Xeon).", "levels of the glass in our DFT code, once with HSE06 and twice with dielectric-dependent PBE0, 6 runs (101 atoms): 449 to 887 s each on 16 vCPUs (AMD EPYC, Intel Xeon).", "melt and quench of the insulator on the channel with PET-MAD, 10 runs (212 atoms): 566 to 1,265 s each on 16 vCPUs (AMD EPYC, Intel Xeon).", "r²SCAN relaxation of the stack in our DFT code, 10 runs (212 atoms): 195 to 474 s each on 16 vCPUs (AMD EPYC, Intel Xeon)."]}